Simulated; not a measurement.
{"formula": "CaPtTeO6", "space_group": "P-31c", "property": "Bader charges", "method": {"name": "r²SCAN, with Bader's analysis of the density", "program": "our DFT code", "known_error": "In our tests on over 100 crystals, our DFT code's and VASP's mean charges of an element differed by 0.01 e in the median, and by about 0.3 e at most, in perchlorates, where our DFT code's match a calculation with all the electrons."}, "notes": ["A Bader charge is not an oxidation state: in a salt it's usually smaller, and in an alloy it also counts how the atoms share the space.", "Our own script averages the atoms' charges, and gives any maximum of the density on a bond between two like atoms of a non-metal or metalloid to those atoms.", "The values leave out spin–orbit coupling.", "The remaining notes are on the crystal's structure and ground state.", "In our tests on compounds of Rh, Ir, Pd, Pt or Au with oxygen or a halogen, the gap in r²SCAN was typically 30 to 50% narrower than HSE06's, which may itself be too wide."], "structure": {"cell": {"a": 5.205, "c": 10.028}, "sites": [["Ca", "2b", 0, 0, 0], ["Pt", "2c", "1/3", "2/3", 0.25], ["Te", "2d", "2/3", "1/3", 0.25], ["O", "12i", 0.0099, 0.3678, 0.6433]], "relaxed_in": "r²SCAN", "starting_structure": "a calculated one from the Alexandria database"}, "values": {"mean_charges_e": {"Ca": 1.68, "Pt": 1.65, "Te": 3.35, "O": -1.11}, "mean_basin_volumes_Å3": {"Ca": 12.3, "Pt": 12.7, "Te": 8.8, "O": 14.0}}, "ground_state": {"method": "r²SCAN", "program": "our DFT code", "energy_above_hull_meV_per_atom": 0, "magnetic_order": "none"}, "run_times": {"this_property": ["Our DFT code, r²SCAN single point with Bader charges (18 atoms, 196 k-points): 21 s on 4 vCPUs (AMD EPYC)."]}}